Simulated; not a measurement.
{"formula": "Rb4Ce3YS8", "space_group": "R-3m", "property": "magnetic ordering temperature, exchange couplings and magnons", "method": {"name": "r²SCAN linear response, with a classical Monte Carlo", "program": "The DFT code and UppASD 6.0.2", "known_error": "Our tests had too few crystals with such spins to give its error."}, "notes": ["These values belong to the calculated collinear order, which may well not be the real one, and another order would have others.", "The spins are turned slightly, with all the electrons free to relax, and the energy is mapped on E = −Σ J e·e over pairs of unit vectors, so a positive J favours parallel spins.", "The response is on a k-mesh of 64 points, with 172 empty bands and a smearing of 0.05 eV.", "The Curie–Weiss temperature is much rougher than an ordering temperature, and can have the wrong sign where couplings compete.", "With the same couplings, quantum spins S would have mean-field and Curie–Weiss temperatures (S + 1)/S times as large as these classical ones.", "The remaining notes are on the crystal's structure and ground state.", "r²SCAN leaves the 4f electron of trivalent Ce at the Fermi level, which can make an insulator a metal. A partly filled 4f shell has several states in r²SCAN, and a calculation can end in one that is up to 0.1 eV per atom above the lowest.", "Beside the open 4f shell of trivalent Ce, Eu or Yb, the gap in r²SCAN+rVV10 usually opens at the 4f levels, and was 4 to 8 times too narrow in our tests on five oxides.", "r²SCAN+rVV10 can choose the wrong magnetic order, or give one to a crystal that really has none."], "caution": "Some of these results are doubtful; see the notes after them.", "values": {"curie_temperature_K": null}, "structure": {"cell": {"a": 8.39, "c": 22.817}, "sites": [["Rb", "3a", 0, 0, 0], ["Rb", "9e", 0.5, 0, 0], ["Ce", "9d", 0.5, 0, 0.5], ["Y", "3b", 0, 0, 0.5], ["S", "6c", 0, 0, 0.2333], ["S", "18h", 0.1621, 0.8379, 0.5657]], "relaxed_in": "r²SCAN+rVV10", "starting_structure": "a calculated one from the Alexandria database"}, "ground_state": {"method": "r²SCAN+rVV10", "program": "dft", "energy_above_hull_meV_per_atom": 5, "magnetic_order": "ferrimagnetic", "kind_of_order_is_decided_in_this_method": false}, "notes_on_the_results": {"notes": ["Because of the f moments of Ce, none of the figures below is given as a value.", "In this calculation it is an insulator. Its spins are Ce 1.00 μB, with what they induce around them. Spin–orbit coupling is left out, and the functional describes the f moments of Ce badly, so what follows may be far from the truth.", "The chief couplings in meV, each with the first atom's number of such neighbours and how their spins lie: Ce–Ce −0.01 (4 at 4.20 Å, 67% opposed), +0.05 (4 at 7.27 Å, 67% opposed), −0.01 (6 at 8.39 Å, parallel).", "All of one atom's couplings add up to: Ce −0.12 meV. In such a sum each counts as positive where it favours this order. The model fades them out between 7 and 14 Å, and each sum is of the faded ones, though the chief couplings are given whole. Pairs that the crystal's symmetry relates have different couplings in this order, which no Heisenberg model on a rigid lattice would give. The couplings are therefore averaged, and then add up to: Ce −0.13 meV. In the model, parallel spins lie 0.13 meV per spin below this order, with the structure held.", "Cooled in UppASD, the model ends in a spiral or canted state, 0.20 meV per spin below this order. In that state the Ce–Ce pairs at 7.27 Å that are opposed in this order have a mean cosine of +1.00, and the Ce–Ce pairs at 8.39 Å that are parallel in this order have a mean cosine of −0.50. That is for the averaged couplings. With those that were calculated, a small turn lowers this order's energy markedly, so a canted state or another order may lie lower.", "In a classical Monte Carlo (UppASD) the cooled state orders at 0.52 K, against 1.0 K in mean field. That state isn't the collinear order that was calculated. Couplings from small turns may not hold so far from the calculated order, so they suggest only that turning some spins would lower it. In one direction its order has next to no stiffness, since its layers or chains are hardly coupled or since couplings cancel, and a lone layer or chain of such spins never quite orders. So the Monte Carlo's figure is only an estimate: the temperature at which the order spreads across the finite sample that was simulated, or across one of its layers. Whether and where the real crystal orders would depend on its anisotropy and on quantum fluctuations, which are left out. The Curie–Weiss temperature is +0.49 K for these classical spins. In a ferrimagnet the Curie–Weiss temperature describes only the susceptibility far above the transition, and says little about the transition itself.", "In our tests this response put near neighbours' couplings up to about 4 meV too far in favour of the order that it started from. With couplings as weak as these, that can decide whether the order is stable, and raise its temperature and its magnons' energies and speeds.", "The remaining notes are on the crystal's structure and ground state.", "The magnetic order is undecided, since the lowest states are too close to rank with confidence.", "The magnetic order is in doubt, since the runs that ranked the orders may have filled the orbitals differently."]}, "run_times": {"this_property": ["r²SCAN single point (16 atoms, 50 k-points, spin-polarised, light settings): 23 s on 16 vCPUs (Intel Xeon).", "r²SCAN single point with exchange couplings (16 atoms, 4×4×4 k-mesh, spin-polarised): 8.3 min on 32 vCPUs (Intel Xeon).", "UppASD, classical Heisenberg Monte Carlo temperature scan with the model's ground state (3 spins and 99 couplings per cell, supercells of some thousands of spins): 52 s on 16 vCPUs (AMD EPYC).", "Together these used 4.8 vCPU-hours."]}}